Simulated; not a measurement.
{"formula": "TlNi(SO4)2", "space_group": "C2/m", "property": "Bader charges", "method": {"name": "r²SCAN+U (U = 2.4 eV on Ni), with Bader's analysis of the density", "program": "our DFT code", "known_error": "In our tests on over 100 crystals, our DFT code's and VASP's mean charges of an element differed by 0.01 e in the median, and by about 0.3 e at most, in perchlorates, where our DFT code's match a calculation with all the electrons."}, "notes": ["Sites are numbered by element in the order of the structure's list, and are given only where an element's atoms differ by 0.05 e or more.", "A Bader charge is not an oxidation state: in a salt it's usually smaller, and in an alloy it also counts how the atoms share the space.", "Our own script averages the atoms' charges, and gives any maximum of the density on a bond between two like atoms of a non-metal or metalloid to those atoms.", "Electrons between the atoms, as in an electride, count as an atom's unless the density has a maximum there.", "The values leave out spin–orbit coupling.", "The remaining notes are on the crystal's structure and ground state.", "r²SCAN+U can choose the wrong magnetic order, or give one to a crystal that really has none."], "caution": "The crystal's structure or ground state is in some doubt; see the notes after the results.", "structure": {"cell": {"a": 8.205, "b": 5.13, "c": 8.086, "beta": 94.13}, "sites": [["Tl", "2a", 0, 0, 0], ["Ni", "2c", 0, 0, 0.5], ["S", "4i", 0.3742, 0, 0.6873], ["O", "4i", 0.2463, 0, 0.5531], ["O", "4i", 0.3171, 0, 0.8545], ["O", "8j", 0.0198, 0.2636, 0.3259]], "relaxed_in": "r²SCAN+U (U = 2.4 eV on Ni)", "starting_structure": "a calculated one from the Alexandria database"}, "values": {"mean_charges_e": {"Tl": 0.92, "Ni": 1.57, "S": 4.09, "O": -1.33}, "charges_of_unlike_sites_e": {"O1": -1.36, "O2": -1.35, "O3": -1.31}, "mean_basin_volumes_Å3": {"Tl": 29.8, "Ni": 8.0, "S": 3.6, "O": 14.9}}, "ground_state": {"method": "r²SCAN+U", "program": "our DFT code", "energy_above_hull_meV_per_atom": 86, "magnetic_order": "ferromagnetic", "kind_of_order_is_decided_in_this_method": false}, "repeats": [{"of": "Bader's analysis", "report": ["The program critic2 divided VASP's r²SCAN+U density of our DFT code's structure among the atoms by Bader's method.", "VASP can't search for the lowest filling of the d orbitals, so it was started from the one that our DFT code found, and kept that.", "Bader charges, in e, as each element's mean: Tl +0.92, Ni +1.57, S +3.90 and O −1.29.", "Against calculations with all electrons, VASP's density in such compounds gives a charge that is about 0.2 e too small for S."]}], "notes_on_the_results": {"notes": ["The basins leave out 3% of the cell, where the density is under 0.001 electrons per bohr³.", "The remaining notes are on the crystal's structure and ground state.", "Started from a learned potential's guess instead, DFT relaxes the crystal into another form, with space group C2/m and 12.76 Å³ per atom, which is 31 meV per atom lower, and which the energy above the hull doesn't count.", "The magnetic order is undecided, since the lowest states are too close to rank with confidence.", "The crystal comes out as a metal with its U, which suits insulators: a U favours moments, and an order of charges or orbitals that would open a gap can be missed."]}, "run_times": {"this_property": ["Our DFT code, r²SCAN+U single point with Bader charges (12 atoms, 576 k-points, spin-polarised): 79 s on 16 vCPUs (Intel Xeon)."]}}